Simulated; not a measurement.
{"subject": "Segregation of O to the coincidence interface of Cu(111) with W(110)", "series": ["Guests at the coincidence interface of Cu(111) with W(110), in which the guest changes", "O at the interfaces of Cu (fcc), in which the other material or the faces that meet changes"], "method": "Plane-wave PAW r²SCAN, at a cutoff of 540 eV, with no spin–orbit coupling, zero-point energy or entropy. The periodic cell has 184 sites and one guest for every 1.11 nm² of the interface, 8.8 Å from its images. Its size is fixed, and its second interface, whose atoms are held, is 12.6 Å away across the Cu. The learned potential PET-MAD proposed forms at the interface from 68 starts. r²SCAN relaxed 9 of those forms, mostly the likeliest to be lowest. The perfect crystal, in a cell of 108 sites, was searched likewise. The starts had the guest both on sites and in holes, and an atom that it replaces goes to the perfect crystal. A guest beside a vacancy wasn't tried, and a large one may lie lower there. Nor was it tried on the sites of the W or inside that, where it may lie lower. Relaxations ran to 0.015 eV/Å, looser than the program's default, on 3 k-points with a Gaussian smearing of 0.25 eV. Each energy is a single point on 24 k-points, at a smearing of 0.15 eV, with a search for lower electronic states, extrapolated to no smearing. In those the program solves a few k-points and interpolates to the rest, which isn't its default, and the search's trials take a coarser mesh. The other cells' meshes are about as dense. The other methods are such single points on r²SCAN's lowest structures, scaled to their own volume of Cu: PBEsol (510 eV, lengths × 0.9964) and RPBE (510 eV, lengths × 1.0269). Neighbours are an element's atoms up to 1.25 times as far as its nearest. A segregation energy is a form's energy less that of the guest's lowest form in the perfect crystal, so a negative one means that the interface binds it. Whether the guest would dissolve or precipitate isn't tested.", "known_errors": "In our tests on 6 cases at interfaces, twice the area moved the lowest segregation energy by 0.04 eV on average (8% of the mean size, and at most 0.11 eV), and the change in the work of separation by 0.07 eV on average (8% of the mean size, and at most 0.18 eV). Harder searches on other potentials found a form over 0.05 eV lower, in the bulk or at the interface, in none of 20 random cases, and on the faces in 4 of 20. None of those tests had a compound wire or SiO2. ", "lab_check": "Too few measurements could be compared to pass or fail our segregation energies at interfaces. Against the only one, a loosely measured enthalpy at Al's interface with Al₂O₃, r²SCAN bound the guest too weakly, by 57% of the measured size.", "clean_interface": {"method": "r²SCAN", "surface_cells_of_wire_and_partner": [10, 8], "angle_between_their_shortest_lattice_vectors_deg": 5.3, "wire_strain_percent": 0, "partner_principal_strains_percent": [-0.3, -2.3], "wire_thickness_A": 12.6, "partner_thickness_A": 9.0, "wire_atoms_in_a_full_layer": 20, "wire_atoms_added_at_the_interface": 0, "wires_outer_layers": [{"atoms": 20, "spacing_from_the_partners_first_layer_A": 2.25}], "pairs_across_the_interface": {"Cu-W": {"shortest_A": 2.62, "within_3.53_A": {"pairs_per_nm2": 57.8, "mean_A": 2.87}}}, "work_of_separation_J_m2": 3.78, "work_of_parting_one_layer_within_the_wire_J_m2": 3.18, "found_by": "learned potentials' searches over translations and the number of the wire's atoms, with the lowest forms relaxed in r²SCAN. The orientation and termination were chosen, and the interface was kept sharp."}, "in_the_perfect_crystal": [{"form": "interstitial", "r²SCAN": {"nearest_site_of_the_clean_cell_A": 1.79, "guest_to_neighbours_A": {"Cu": [1.96, 1.96, 1.96, 1.96, 1.97, 1.97]}, "guest_Voronoi_volume_A3": 7.6, "largest_move_of_the_host_A": 0.18, "guest_Bader_charge_e": -1.17}}, {"form": "in place of Cu", "r²SCAN": {"site_without_the_guest": {"neighbours": "12 Cu at a mean 2.53 Å", "Voronoi_volume_A3": 11.4}, "guest_off_that_site_A": 0.98, "guest_to_neighbours_A": {"Cu": [2.0, 2.0, 2.0, 2.01]}, "guest_Voronoi_volume_A3": 10.8, "largest_move_of_the_host_A": 0.07, "guest_Bader_charge_e": -1.06, "above_the_lowest_eV": 0.28}}], "at_the_interface": [{"form": "in place of Cu, on the plane", "such_places_per_nm2": 3.61, "r²SCAN": {"site_without_the_guest": {"neighbours": "9 Cu at a mean 2.54 Å and 3 W at a mean 2.81 Å", "Voronoi_volume_A3": 12.2}, "guest_off_that_site_A": 1.14, "guest_to_neighbours_A": {"W": [2.0, 2.07, 2.13], "Cu": [2.14, 2.45]}, "guest_Voronoi_volume_A3": 11.8, "largest_move_of_the_host_A": 0.21, "guest_Bader_charge_e": -1.18, "segregation_energy_eV": -1.5}}, {"form": "in place of Cu, on the plane", "such_places_per_nm2": 3.61, "r²SCAN": {"site_without_the_guest": {"neighbours": "9 Cu at a mean 2.52 Å and 2 W at a mean 2.65 Å", "Voronoi_volume_A3": 12.1}, "guest_off_that_site_A": 1.38, "guest_to_neighbours_A": {"W": [2.0, 2.09, 2.15], "Cu": [2.09, 2.23]}, "guest_Voronoi_volume_A3": 11.6, "largest_move_of_the_host_A": 0.2, "guest_Bader_charge_e": -1.2, "segregation_energy_eV": -1.49}}, {"form": "in place of Cu, on the plane", "such_places_per_nm2": 3.61, "r²SCAN": {"site_without_the_guest": {"neighbours": "9 Cu at a mean 2.53 Å and 3 W at a mean 2.85 Å", "Voronoi_volume_A3": 12.2}, "guest_off_that_site_A": 1.2, "guest_to_neighbours_A": {"W": [2.01, 2.08, 2.13], "Cu": [2.13, 2.38]}, "guest_Voronoi_volume_A3": 11.8, "largest_move_of_the_host_A": 0.17, "guest_Bader_charge_e": -1.19, "segregation_energy_eV": -1.47}}, {"form": "in place of Cu, on the plane", "such_places_per_nm2": 3.61, "r²SCAN": {"site_without_the_guest": {"neighbours": "9 Cu at a mean 2.55 Å and 3 W at a mean 2.75 Å", "Voronoi_volume_A3": 12.4}, "guest_off_that_site_A": 1.01, "guest_to_neighbours_A": {"W": [2.0, 2.07, 2.11], "Cu": [2.24, 2.58]}, "guest_Voronoi_volume_A3": 12.0, "largest_move_of_the_host_A": 0.37, "guest_Bader_charge_e": -1.17, "segregation_energy_eV": -1.37}}, {"form": "in place of Cu, on the plane (the roomiest site)", "such_places_per_nm2": 3.61, "r²SCAN": {"site_without_the_guest": {"neighbours": "9 Cu at a mean 2.55 Å and 3 W at a mean 2.78 Å", "Voronoi_volume_A3": 12.4}, "guest_off_that_site_A": 1.06, "guest_to_neighbours_A": {"W": [2.0, 2.08, 2.11], "Cu": [2.25, 2.55]}, "guest_Voronoi_volume_A3": 12.1, "largest_move_of_the_host_A": 0.3, "guest_Bader_charge_e": -1.17, "segregation_energy_eV": -1.33}}, {"form": "interstitial, on the plane", "such_places_per_nm2": 3.61, "r²SCAN": {"nearest_site_of_the_clean_cell_A": 1.74, "guest_to_neighbours_A": {"Cu": [1.97, 2.1, 2.19], "W": [2.0, 2.08, 2.1]}, "guest_Voronoi_volume_A3": 9.0, "largest_move_of_the_host_A": 0.28, "guest_Bader_charge_e": -1.26, "segregation_energy_eV": -1.28}}, {"form": "in place of Cu, 2.7 Å from the plane (the tightest site)", "such_places_per_nm2": 3.61, "r²SCAN": {"site_without_the_guest": {"neighbours": "12 Cu at a mean 2.53 Å", "Voronoi_volume_A3": 11.4}, "guest_off_that_site_A": 0.97, "guest_to_neighbours_A": {"Cu": [1.98, 2.0, 2.02, 2.06]}, "guest_Voronoi_volume_A3": 10.8, "largest_move_of_the_host_A": 0.11, "guest_Bader_charge_e": -1.06, "segregation_energy_eV": 0.21}}], "lowest_form": {"segregation_energy_eV": {"r²SCAN": -1.5, "PBEsol": -1.56, "RPBE": -1.56}, "agreement": "The methods agree on the sign. In r²SCAN, PBEsol and RPBE the interface binds the guest. They span 0.06 eV, or 4% of the largest."}, "cohesion": {"method": "The cell is parted between its two materials by 13 Å of vacuum, with a dipole correction, and relaxed. The change in the work of separation is the guest's energy on the faces less that in its lowest form at the interface (Rice and Wang's measure), so a positive one strengthens it and a negative one embrittles it. This is ideal brittle parting, with no plasticity, and it matters only as far as the guest gathers there. r²SCAN relaxed 6 of the potential's forms on the faces. The two materials stay joined at the cell's second interface.", "lab_check": "This sort missed its lab check, of the sign of a guest's effect on adhesion. With the guest in the lowest form that counted on either face, r²SCAN (in some cases r²SCAN+rVV10) had the right sign in 12 of 13 cases where it lowers a measured adhesion, and in 6 of 11 where it raises one (3 of 11 before we found values on oxides' faces unsound, and stopped counting them). With the guest kept on the wire's face those were 9 of 13 and 9 of 11. Most of the measurements are loose, and a bare face can be far more reactive than a real one.", "doubts": ["Some of these results are doubtful; see the notes after them."], "with_the_guest_on_the_face_of_the_wire": {"form": "added, 1.1 Å beyond the outermost plane of the face of Cu", "r²SCAN": {"guest_to_neighbours_A": {"Cu": [1.87, 1.87, 1.87]}, "largest_move_of_the_host_A": 0.14, "guest_Bader_charge_e": -1.01, "change_in_work_function_eV": 0.18, "segregation_energy_eV": -1.91}, "change_in_work_of_separation_eV_per_guest": {"r²SCAN": -0.4, "PBEsol": -0.47, "RPBE": -0.28}, "at_this_coverage": {"r²SCAN": {"J_m2": -0.06, "percent_of_the_clean_work": -1.5}}, "agreement": "The methods agree on the sign. In r²SCAN, PBEsol and RPBE it lowers the work of this parting, which isn't the easiest. They span 0.19 eV, or 40% of the largest."}, "with_the_guest_on_the_face_of_the_other_material": {"form": "added, 1.2 Å beyond the outermost plane of the face of W", "r²SCAN": {"guest_to_neighbours_A": {"W": [2.04, 2.06, 2.07]}, "largest_move_of_the_host_A": 0.08, "guest_Bader_charge_e": -1.17, "change_in_work_function_eV": -0.01, "segregation_energy_eV": -4.31}, "change_in_work_of_separation_eV_per_guest": {"r²SCAN": -2.8, "PBEsol": -2.91, "RPBE": -2.67}, "at_this_coverage": {"r²SCAN": {"J_m2": -0.41, "percent_of_the_clean_work": -10.7}}, "agreement": "The methods agree on the sign. In r²SCAN, PBEsol and RPBE it lowers the work of separation of the interface. They span 0.24 eV, or 8% of the largest."}, "notes_on_the_results": {"doubts": ["The clean Cu parts more easily within itself, so this isn't where the joint would break, and its own atoms may also gain by staying on the other face."]}}, "structure": {"about": "The lowest form at the interface, relaxed in r²SCAN, in Å, from the guest outwards. The interface is normal to z.", "cell": [[0.0, 8.758, 0.0], [-12.641, 0.0, 0.0], [0.0, 0.73, 21.605]], "atoms": "O 0.00 0.00 0.00; W 0.01 -1.56 1.25; W -1.55 0.67 1.21; W 1.61 0.72 1.19; Cu 0.66 1.67 -1.16; Cu 2.08 -0.65 -1.12; Cu -1.83 2.11 -1.00; Cu -1.73 -2.25 -0.99; Cu 0.77 -2.69 -1.11; W 0.04 2.94 1.20; Cu -3.08 -0.09 -0.96; Cu 0.79 0.25 -3.16; Cu -1.73 0.36 -3.00; W 0.01 0.68 3.45; Cu -0.48 -1.86 -3.11; W -3.13 -1.53 1.23; W 3.19 -1.45 1.20; Cu 3.24 1.50 -1.02; Cu -0.51 2.53 -3.12; W 1.59 -1.49 3.44; W -1.57 -1.52 3.46; W 1.61 -3.66 1.20; W -1.55 -3.71 1.21; Cu 2.03 -1.98 -3.17; Cu -0.53 4.11 -1.07; Cu 1.95 3.71 -1.04; W -3.13 2.84 1.22; Cu 2.02 2.40 -3.16; Cu 3.26 -2.90 -1.01; W 3.19 2.91 1.20; Cu 3.29 0.20 -3.16; Cu -3.03 -1.78 -3.05; W -3.15 0.67 3.46; Cu 4.57 -0.65 -1.03; W 3.18 0.71 3.45; W -1.57 2.86 3.45; W 1.60 2.88 3.44; Cu -4.36 2.01 -1.02; W -4.70 0.67 1.22; W 4.76 0.73 1.20; Cu -4.33 -2.36 -1.02; Cu -3.05 2.58 -3.08; W 0.01 -3.71 3.47; Cu 0.77 -4.11 -3.16; Cu -0.50 1.04 -5.15; Cu -4.31 0.37 -3.09; Cu -1.78 -3.98 -3.08; Cu -3.08 4.31 -0.97; Cu 0.77 -1.18 -5.21; Cu -1.76 -1.12 -5.12; Cu 2.03 1.00 -5.24; Cu -5.60 -0.34 -1.08; Cu 4.53 -1.98 -3.16; W 0.01 -1.51 5.72; W 3.18 -3.67 3.44; Cu 4.53 3.72 -1.04; W 1.59 0.70 5.71; W -3.14 -3.71 3.46; W -1.57 0.67 5.73; Cu 4.52 2.40 -3.15; Cu -3.02 1.06 -5.12; W -4.73 -1.51 3.46; W 4.76 -1.48 3.44; Cu 5.79 1.66 -1.09; W -4.72 -3.71 1.21; W 4.77 -3.66 1.19; Cu 0.76 3.21 -5.20; Cu 3.27 -4.19 -3.14; Cu -0.50 -3.34 -5.17; Cu 3.29 -1.21 -5.24; Cu -1.77 3.26 -5.14; W 0.01 2.86 5.72; Cu 5.80 -2.72 -1.09; W -4.73 2.87 3.45; W 4.76 2.90 3.44; Cu 2.04 -3.39 -5.23; W -6.30 -1.50 1.20; Cu 5.78 0.25 -3.16; Cu -4.32 -4.00 -3.10; Cu -5.59 -1.87 -3.13; W 3.17 -1.48 5.70; W -3.15 -1.53 5.73; Cu -4.30 -1.13 -5.14; Cu -3.04 -3.30 -5.13; Cu -5.60 2.50 -3.14; Cu 3.29 3.17 -5.23; W 1.59 -3.69 5.71; Cu -5.60 4.03 -1.09; W -1.57 -3.71 5.72; Cu 4.55 0.99 -5.24; W -6.29 2.89 1.19; W -3.15 2.86 5.72; W 3.17 2.90 5.70; W -6.30 0.69 3.44; Cu -0.51 -0.40 -7.22; W 4.75 0.71 5.70; W -4.73 0.68 5.72; Cu -4.30 3.24 -5.15; Cu 0.76 1.76 -7.25; Cu 2.03 -0.45 -7.29; Cu -1.77 1.80 -7.20; Cu -5.56 1.03 -5.18; Cu 4.54 -3.39 -5.23; Cu 0.76 -2.62 -7.26; Cu 5.77 -4.13 -3.16; Cu -3.02 -0.39 -7.19; Cu -1.77 -2.57 -7.20; Cu 5.80 -1.19 -5.22; W 0.00 0.67 7.97; W -6.30 -3.69 3.45; Cu 3.30 1.72 -7.31; W 1.58 -1.49 7.96; Cu -0.51 3.98 -7.23; W -1.58 -1.54 7.97; W 4.75 -3.67 5.70; W -4.73 -3.70 5.72; Cu -5.58 -3.35 -5.18; Cu 5.80 3.19 -5.22; Cu 3.30 -2.66 -7.31; Cu 2.03 3.93 -7.29; W 3.16 0.72 7.93; Cu -4.28 1.79 -7.21; W -3.16 0.64 7.97; W -1.58 2.83 7.97; W 1.58 2.89 7.96; Cu 4.56 -0.47 -7.31; W -6.31 -1.50 5.71; Cu -3.03 4.00 -7.20; Cu -4.29 -2.59 -7.21; W 0.00 -3.71 7.97; W -6.31 2.88 5.71; Cu -5.55 -0.42 -7.24; W 3.16 -3.66 7.93; Cu 0.75 0.31 -9.30; W -3.16 -3.73 7.97; W 4.74 -1.47 7.93; W -4.75 -1.52 7.97; Cu -1.77 0.40 -9.28; Cu 4.56 3.91 -7.31; Cu -0.52 -1.82 -9.28; Cu 5.83 1.74 -7.28; Cu -0.52 2.55 -9.28; W 4.74 2.91 7.93; Cu 5.82 -2.64 -7.28; W -4.75 2.86 7.97; Cu 2.02 -1.94 -9.34; Cu 2.03 2.44 -9.34; Cu -3.01 -1.79 -9.28; Cu 3.30 0.21 -9.38; Cu -5.55 3.96 -7.25; Cu -3.01 2.59 -9.28; W 6.31 0.70 7.96; Cu 0.75 -4.07 -9.31; Cu -4.25 0.37 -9.27; Cu -1.77 -3.98 -9.29; Cu 0.77 -0.44 10.26; Cu -1.74 -0.17 10.20; Cu -0.48 1.91 10.25; Cu 2.02 1.58 10.20; Cu -0.48 -2.47 10.25; Cu 4.57 -1.98 -9.38; Cu 3.30 -0.72 10.13; Cu 4.57 2.40 -9.37; Cu 2.02 -2.80 10.20; Cu 3.30 -4.17 -9.38; W 6.31 -3.68 7.96; Cu -3.01 2.02 10.20; Cu -3.01 -2.36 10.20; Cu -4.25 -4.01 -9.28; Cu -5.52 -1.88 -9.30; Cu 0.77 3.94 10.26; Cu 5.85 0.25 -9.34; Cu -5.51 2.50 -9.30; Cu -4.27 -0.28 10.25; Cu -1.74 4.21 10.20; Cu 4.59 1.47 10.13; Cu 3.30 3.66 10.13; Cu 4.59 -2.91 10.13; Cu 5.85 -4.13 -9.34; Cu -5.52 1.75 10.26; Cu 5.87 -0.61 10.20; Cu -4.27 4.10 10.25; Cu -5.52 -2.63 10.26; Cu 5.87 3.77 10.20"}, "run_times": ["relaxations with the learned potential PET-MAD, which propose the guest's sites, 4 runs (108 to 184 atoms): 90 to 527 s each on 16 vCPUs (AMD EPYC, Intel Xeon).", "r²SCAN relaxation, 4 runs (108 to 109 atoms): 102 to 119 s each on 8 vCPUs (AMD EPYC).", "r²SCAN single point, with a search for lower electronic states, in the DFT code, 3 runs (108 to 109 atoms): 39 to 44 s each on one H200.", "PBEsol stresses of the perfect crystal, for its lattice, in the DFT code (1 atoms): 4 s on 16 vCPUs (AMD EPYC).", "PBEsol single point, with a search for lower electronic states, in the DFT code, 2 runs (108 to 109 atoms): 24 to 27 s each on one H200.", "RPBE stresses of the perfect crystal, for its lattice, in the DFT code (1 atoms): 5 s on 16 vCPUs (AMD EPYC).", "RPBE single point, with a search for lower electronic states, in the DFT code, 2 runs (108 to 109 atoms): 30 s each on one H200.", "r²SCAN relaxation, 17 runs (184 to 185 atoms): 306 to 1,819 s each on 16 vCPUs (AMD EPYC, AMD EPYC 9755, Intel Xeon).", "r²SCAN single point, with a search for lower electronic states, in the DFT code, 9 runs (184 to 185 atoms): 702 to 1,605 s each on 32 vCPUs (AMD EPYC, Intel Xeon).", "PBEsol single point, with a search for lower electronic states, in the DFT code, 2 runs (184 atoms): 447 to 1,081 s each on 32 vCPUs (AMD EPYC, Intel Xeon).", "RPBE single point, with a search for lower electronic states, in the DFT code, 2 runs (184 atoms): 399 to 598 s each on 32 vCPUs (AMD EPYC).", "r²SCAN relaxation, 2 runs (184 to 185 atoms): 20 to 21 s each on one H100.", "r²SCAN single point, with a search for lower electronic states, in the DFT code, 3 runs (184 to 185 atoms): 95 to 104 s each on one H100.", "PBEsol single point, with a search for lower electronic states, in the DFT code, 4 runs (184 to 185 atoms): 44 to 52 s each on one H100.", "RPBE single point, with a search for lower electronic states, in the DFT code, 4 runs (184 to 185 atoms): 47 to 49 s each on one H100."]}